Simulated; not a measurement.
{"formula": "Ba3CrPu2O9", "space_group": "P-3m1", "property": "refractive index and optical absorption", "method": {"name": "r²SCAN by independent particles, moved to HSE06's gap, without excitons, local fields, phonons or spin–orbit coupling", "program": "dft", "known_error": "We have no test on magnets, and in our tests on 54 other crystals with direct gaps over 1.2 eV, it missed the refractive index measured below the gap by 3% on average."}, "notes": ["Spin–orbit coupling, which is left out, splits a partly filled f shell, and may change the gap and this spectrum markedly.", "HSE06 can hold up moments and open a false gap in a compound that is really a metal, as many with one d electron or a mixed valence are.", "The onsets share the error of HSE06's gap. We have no test on such magnets, and in our tests on four magnetic dioxides of actinides HSE06 missed the measured gap by 0.3 eV on average.", "The remaining notes are on the crystal's structure and ground state.", "A partly filled 5f shell has several states in r²SCAN, and a calculation can end in one that is up to 0.1 eV per atom above the lowest, with another gap and another ranking of the magnetic orders.", "r²SCAN puts the filled 5f levels of plutonium too high and the empty ones too low, so the real gap may be much wider than r²SCAN's, as it was by 1.5 to 2 eV in our tests of three dioxides.", "r²SCAN can choose the wrong magnetic order, or give one to a crystal that really has none."], "caution": "Some of these results are doubtful; see the notes after them.", "values": {"refractive_index_at_long_wavelengths": 2.31, "electronic_permittivity": 5.33, "refractive_index_at_589_nm": 2.44, "refractive_index_at_589_nm_by_polarisation": {"across c": 2.53, "along c": 2.24}, "birefringence_at_long_wavelengths": 0.108, "birefringence_at_589_nm": 0.612, "abbe_number": null, "onset_of_direct_absorption_at_1_per_μm_eV": 1.83, "onset_above_band_gap_eV": 0.11, "onset_of_direct_absorption_at_10_per_μm_eV": 1.91, "direct_absorption_at_589_nm_per_μm": 12, "efficiency_of_an_ideal_solar_cell_0.5_μm_thick_by_direct_absorption_percent": 24.7}, "structure": {"cell": {"a": 5.959, "c": 7.372}, "sites": [["Ba", "1a", 0, 0, 0], ["Ba", "2d", "1/3", "2/3", 0.3426], ["Cr", "1b", 0, 0, 0.5], ["Pu", "2d", "1/3", "2/3", 0.818], ["O", "3e", 0.5, 0, 0], ["O", "6i", 0.1599, 0.8401, 0.6575]], "relaxed_in": "r²SCAN", "starting_structure": "a calculated one from the Alexandria database"}, "ground_state": {"method": "r²SCAN", "program": "dft", "energy_above_hull_meV_per_atom": 27, "magnetic_order": "ferrimagnetic"}, "notes_on_the_results": {"notes": ["Every transition is moved up by 1.49 eV, which makes the least direct gap 1.80 eV, as in HSE06. The band gap in HSE06 is 1.73 eV, and without phonons nothing is absorbed between the two.", "The transition across r²SCAN's least direct gap is forbidden or nearly so: its Kane energy 2|p|²/m is under 0.01 eV. No transition at that point up to 3.0 eV higher has a mean Kane energy of 1 eV.", "The polarisations' onsets lie close together: their spread, from where one reaches 1 per μm to where all do, is 0.04 eV.", "Up to 9 eV, the mean ε₂, smoothed by 0.1 eV, has peaks of 3.2 at 2.0 eV, 2.0 at 2.7 eV, 1.4 at 3.6 eV and 5.3 at 7.4 eV.", "Light of 589 nm lies above the direct gap, so the index there is the real part of a complex one, which we haven't tested and which can change fast with the wavelength. The mean index doesn't rise from 656 nm to 486, where it is 3.08 and 2.46, so it has no Abbe number.", "Sunlight (AM1.5G) offers 21.7 mA/cm² above the band gap of 1.73 eV, of which a film 500 nm thick on a mirror, with no reflection at its front, absorbs 18.9 by direct transitions. With only the radiative loss of a perfect absorber with that gap, a film's efficiency would be 24.7%. That is as uncertain as the absorption near the edge.", "The shift exceeds the gap that it corrects, so the strength of the absorption near the edge is uncertain. Where that absorption is strong, the index is uncertain too, even at long wavelengths. In a magnet one shift for all transitions is crude, and those within an ion's own shell, which colour many such crystals, are missing. Its magnetic order, with its orbitals, has less symmetry than the given structure, and so adds to any difference between polarisations. Domains, or warmth, would average that part out. With Pu, spin–orbit coupling could lower the edge by anything from almost nothing to about 1.2 eV, and no value from this spectrum is corrected for that. If p, d or f levels of Pu form a band edge, spin–orbit coupling mixes them, which can brighten a weak or forbidden transition, though not one that parity forbids. r²SCAN misplaces the f levels of Pu, so the transitions from or to them are unreliable.", "The order of its spins splits polarisations that the given structure makes alike, so the spread of the onsets is unsure, and the birefringence may owe something to that order.", "The remaining notes are on the crystal's structure and ground state.", "The ground state's moments on plutonium are the spins alone, without the orbital moments that spin–orbit coupling brings. The real moments on plutonium, and their order, may be quite different, or they may vanish.", "A distortion to a lower symmetry shifts atoms by up to 0.07 Å, which is averaged out in the structure that is given."]}, "run_times": {"this_property": ["HSE06 single point with band energies, 2 runs (30 atoms, 18 k-points, bands at 9 k-points, spin-polarised): 18 to 36 min each on 16 vCPUs.", "PBEsol+U single point, 2 runs (30 atoms, 8 k-points, spin-polarised): 72 to 82 s each on 4 vCPUs (Intel Xeon).", "PBEsol+U search for the lowest filling of the orbitals (30 atoms, 8 k-points, spin-polarised, light settings): 8.3 min on 4 vCPUs (Intel Xeon).", "r²SCAN single point with independent-particle optics, 2 runs (30 atoms, 288 k-points, spin-polarised): 12 min (1 k-point for the optics, 123 empty bands) and 75 min (183 empty bands, k·p interpolation between the k-points) on 16 vCPUs (Intel Xeon).", "Together these used 38 vCPU-hours."]}}